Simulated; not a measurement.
{"formula": "CuScAs2O7", "space_group": "C2", "property": "Pockels effect", "method": {"name": "r²SCAN perturbation theory for χ⁽²⁾, the Raman tensors, the Born charges and the vibrations at Γ, in a clamped cell at 0 K and at low optical frequency", "program": "The DFT code, with our own scripts for combining those by Veithen, Gonze and Ghosez's formula", "known_error": "In our tests on three crystals whose gaps in r²SCAN are under 1.5 eV, CdSe's r was 0.9 times the measured one, GaAs's 1.4 times, and CuCl's had the wrong sign."}, "notes": ["r is in Voigt's notation, with x along a, y along b and z normal to both. Symmetry gives the entries that aren't listed, and all change sign in the inverted crystal.", "Each largest value is over all polarisations of the light and directions of the field. The field's sense, which isn't given, is the one that makes r positive, and its parts' signs follow that.", "A field E changes the refractive index n by −n³rE/2.", "Copper's filled 3d levels lie too high in r²SCAN, which often makes the gap far too narrow, so the electrons' response may be several times too large.", "The electrons' and the ions' parts are given for the six largest entries only.", "The remaining notes are on the crystal's structure and ground state.", "r²SCAN binds monovalent Cu in oxides too weakly against divalent Cu and the metal, by about 0.1 eV for each Cu atom in our test against measurement. So it makes Cu₂O unstable against CuO and Cu, though the real one is stable.", "r²SCAN puts Cu's and Ag's filled d levels too high, so such a compound's gap is typically 0.8 to 1.5 eV too narrow, and can close."], "structure": {"cell": {"a": 6.86, "b": 8.476, "c": 4.922, "beta": 103.93}, "sites": [["Cu", "2a", 0, 0, 0], ["Sc", "2a", 0, 0.6251, 0], ["As", "4c", 0.2104, 0.2865, 0.4104], ["O", "2b", 0, 0.2044, 0.5], ["O", "4c", 0.1155, 0.8075, 0.2853], ["O", "4c", 0.1559, 0.4624, 0.2656], ["O", "4c", 0.246, 0.1485, 0.1795]], "relaxed_in": "r²SCAN", "starting_structure": "a calculated one from the Open Quantum Materials Database"}, "values": {"largest_r_pm_per_V": 11.8, "largest_n3r_pm_per_V": 110, "largest_n3r_over_the_permittivity_along_the_field_pm_per_V": 9.26, "of_the_largest_r": {"light_polarised": "at θ = 47° from z and φ = 76° from x", "field": "at θ = 51° from z and φ = −14° from x", "electrons_part_pm_per_V": 3.94, "ions_part_pm_per_V": 7.88, "clamped_permittivity_along_the_field": 12.1, "vibrations_that_give_most": [{"frequency_cm-1": 261, "part_pm_per_V": 3.05, "kinetic_energy": "46% on O, 39% on Sc and 13% on As"}, {"frequency_cm-1": 227, "part_pm_per_V": 2.37, "kinetic_energy": "70% on O, 18% on As and 11% on Sc"}]}, "of_the_largest_n3r_over_the_permittivity": {"light_polarised": "at θ = 47° from z and φ = 70° from x", "field": "at θ = 48° from z and φ = −30° from x", "refractive_index": 2.108, "r_pm_per_V": 11.5, "electrons_part_pm_per_V": 3.41, "ions_part_pm_per_V": 8.09, "clamped_permittivity_along_the_field": 11.6, "vibrations_that_give_most": [{"frequency_cm-1": 261, "part_pm_per_V": 3.12, "kinetic_energy": "46% on O, 39% on Sc and 13% on As"}, {"frequency_cm-1": 227, "part_pm_per_V": 1.7, "kinetic_energy": "70% on O, 18% on As and 11% on Sc"}]}, "r_pm_per_V": {"r41": -8.67, "r43": -7.38, "r22": 3.29, "r52": 3.28, "r61": -2.19, "r63": -0.87, "r12": 0.85, "r32": -0.36}, "electrons_parts_pm_per_V": {"r41": -1.2, "r43": -6.02, "r22": -0.05, "r52": -0.68, "r61": 0.73, "r63": -0.63}, "ions_parts_pm_per_V": {"r41": -7.47, "r43": -1.36, "r22": 3.34, "r52": 3.96, "r61": -2.93, "r63": -0.24}, "refractive_indices_for_light_polarised": {"at θ = 60° from z and φ = 180° from x": 1.925, "along b": 2.059, "at θ = 30° from z and φ = 0° from x": 2.162}}, "ground_state": {"method": "r²SCAN", "program": "dft", "energy_above_hull_meV_per_atom": 60, "magnetic_order": "none"}, "notes_on_the_results": {"notes": ["The electrons' response keeps r²SCAN's own gap, which is about 0.6 eV on its k-mesh, though a mesh can miss the band edges. The cell is clamped, as above its acoustic resonances, so the part that a piezoelectric strain adds is left out.", "The product n³r is largest for about the same light and field as r."]}, "run_times": {"this_property": ["r²SCAN DFPT Raman tensors and χ⁽²⁾ with their ground state (11 atoms, 5×5×5 k-mesh, 576-point k-mesh for the density and further k-points of its own for the field's response): 12 min on 16 vCPUs (Intel Xeon).", "r²SCAN DFPT Γ-point phonons, permittivity and Born charges with their ground state (11 atoms, 288 k-points, further k-points of its own for the field's response): 2.2 min on 16 vCPUs (Intel Xeon).", "Together these used 3.8 vCPU-hours."]}}